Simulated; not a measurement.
{"formula": "Rb3AgSe2", "space_group": "R-3c", "property": "band gap", "method": {"name": "HSE06, without phonons or spin–orbit coupling, but for the values that name the coupling", "program": "dft", "known_error": "In our tests on 80 compounds of Cu or Ag, HSE06 missed the measured gap by 0.35 eV on average, and was usually too narrow."}, "structure": {"cell": {"a": 9.208, "c": 18.917}, "sites": [["Rb", "18e", 0.2819, 0, 0.25], ["Ag", "6b", 0, 0, 0], ["Se", "12c", 0, 0, 0.1296]], "relaxed_in": "r²SCAN+rVV10", "starting_structure": "a calculated one from the Open Quantum Materials Database"}, "values": {"band_gap_eV": 2.87, "gap_type": "direct", "valence_top_at": "Γ", "conduction_bottom_at": "Γ", "least_direct_gap_eV": 2.87, "band_gap_with_spin_orbit_eV": 2.77}, "ground_state": {"method": "r²SCAN+rVV10", "program": "dft", "energy_above_hull_meV_per_atom": 1, "band_gap_eV": 2.28, "magnetic_order": "none"}, "notes_on_the_results": {"notes": ["The gap with spin–orbit coupling is HSE06's, less the 0.10 eV that the coupling takes from the gap in r²SCAN on this structure."]}, "run_times": {"this_property": ["HSE06 single point with band energies (12 atoms, 3×3×3 k-mesh, bands at 3 k-points): 21 s on 16 vCPUs (AMD EPYC).", "r²SCAN single point, 2 runs (12 atoms): 13 s (3×3×3 k-mesh) and 21 s (80 k-points) on 4 vCPUs (Intel Xeon).", "r²SCAN single point with band energies, 2 runs (12 atoms, 3×3×3 k-mesh): 15 s (bands at 3 k-points) and 32 s (bands at 35 k-points) on 4 vCPUs (Intel Xeon).", "r²SCAN+SOC single point with band energies (12 atoms, 3×3×3 k-mesh, with a search for the band edges over many further k-points): 9 s on 16 vCPUs (AMD EPYC).", "Together these used 13 vCPU-minutes.", "Of these, the runs added for a study of the band edges with spin–orbit coupling (methods run: r²SCAN, r²SCAN+SOC) used 7.8 vCPU-minutes.", "A calculation may also rest on runs that weren't added for it."]}}